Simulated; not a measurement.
{"material": "amorphous Al₀.₈La₀.₂O₁.₂₉N₀.₁₄ on GaN", "family": "amorphous insulators on GaN and silicon carbide", "design": {"channel": "GaN", "host": "Al", "guest": "La", "share": 0.2, "nitrogen": 0.1}, "what": "one periodic stack of amorphous Al₀.₈La₀.₂O₁.₂₉N₀.₁₄ and GaN(0001), with two interfaces", "formula": "Al40Ga120La10H18N128O72", "method": "Quenched from the melt with the learned potential PET-MAD, and partly relaxed in r²SCAN with the channel's inner planes held. The barriers use this stack's line-up, HSE06 edges for the channel, and dielectric-dependent PBE0 edges for the vibrating glass. The channel is two mirrored halves, whose backs are capped with hydrogen and face each other across a gap.", "check_against_measurements": {"summary": "Barriers for holes were compared with 18 photoemission values from three groups, mostly of simple oxides on GaN. A change of insulator within one group's values was 0.63 eV off, against 1.03 eV for predicting no change, but among the metal oxides alone it was hardly better than predicting no change. Barriers for electrons failed the same check (1.6 eV off, no better than no change), and oxynitrides, the interface's own dipole and the other properties are unchecked.", "properties": {"barrier for holes": {"bar": "missed, with an error in a change of 0.63 eV, where 0.5 was allowed and predicting no change gives 1.03", "least_change_taken_as_resolved": "0.65 eV"}}, "failed": {"barrier for electrons": "an error in a change of 1.63 eV, against a bar of 0.50 and 1.60 for predicting no change"}}, "known_limit": "Against 12 measured cases on GaN and SiC, ten of this method's conduction edges were within about 0.8 eV, as often high as low. MgO's was about 3 eV too low, and that of an oxide of Al and Ti 1.5 eV too high. So a change in the barrier for electrons between insulators was no better than predicting none.", "caveats": ["By our own rule, a cell is partly crystallised if its cations' strongest Bragg peak is over half a perfect crystal's. Glassy ones have 0.15 to 0.4 of it, and some lie between.", "The hybrid's gaps of these glasses can miss those of real films by about 2 eV either way. Silica's is 9.9 eV against a measured 8.9 (Afanas'ev and Stesmans, 2000), and MgO's barriers on GaN are 2.3 eV for holes and 0.1 for electrons, against a measured 1.2 and 2.8 (Supardan and colleagues, 2019)."], "against_photoemission": "This very pair wasn't compared. In the check's Al₂O₃ on GaN, the insulator's conduction edge over the channel's valence edge is 0.13 eV above the median of 3 series of measurements (whose values span 0.8 eV), and the barrier for holes is within 0.1 eV of the median of 2 series of measurements (whose values span 0.8 eV). Nitrogen moves the valence edge, and this design may miss by another amount.", "quench_ps": 13.8, "partly_crystallised": false, "strongest_bragg_peak_of_the_cations": 0.22, "barriers_ev": {"electrons": 2.332, "holes": 0.553}, "r2scan_gap_at_one_k_point_ev": 1.075, "largest_force_left_ev_angstrom": 0.066, "structure_from_learned_potential": {"lattice_angstrom": [[9.567, 5.524, 0.0], [-9.567, 5.524, 0.0], [0.0, 0.0, 46.408]], "sites_fractional": [["Ga", 0.0011, 0.4962, 0.6037], ["Ga", 0.1697, 0.837, 0.6058], ["Ga", 0.0038, 0.9985, 0.6043], ["Ga", 0.1731, 0.3336, 0.6025], ["Ga", 0.3326, 0.6698, 0.6044], ["Ga", 0.3355, 0.1693, 0.6023], ["Ga", 0.5027, 0.5127, 0.6065], ["Ga", 0.6777, 0.8365, 0.6065], ["Ga", 0.5015, 0.003, 0.6032], ["Ga", 0.6689, 0.336, 0.6025], ["Ga", 0.8383, 0.6632, 0.6064], ["Ga", 0.834, 0.1623, 0.6026], ["N", 0.1656, 0.668, 0.5916], ["N", 0.3357, 0.0009, 0.5898], ["N", 0.1668, 0.1645, 0.5895], ["N", 0.3362, 0.5057, 0.5904], ["N", 0.5072, 0.8359, 0.5925], ["N", 0.5025, 0.3422, 0.5918], ["N", 0.6724, 0.6697, 0.5919], ["N", 0.8379, 0.9986, 0.5901], ["N", 0.6687, 0.1674, 0.5903], ["N", 0.8366, 0.499, 0.59], ["N", 0.0029, 0.8315, 0.5908], ["N", 0.0017, 0.3311, 0.5901], ["Ga", 0.1664, 0.6673, 0.5489], ["Ga", 0.3329, 0.9995, 0.5481], ["Ga", 0.1657, 0.1656, 0.5479], ["Ga", 0.3343, 0.501, 0.5485], ["Ga", 0.5018, 0.8335, 0.5492], ["Ga", 0.5003, 0.3354, 0.5488], ["Ga", 0.6677, 0.6671, 0.5494], ["Ga", 0.8339, 0.999, 0.5483], ["Ga", 0.6669, 0.1667, 0.5481], ["Ga", 0.8342, 0.5009, 0.5483], ["Ga", 0.0003, 0.8327, 0.549], ["Ga", 0.0002, 0.3332, 0.5482], ["N", 0.0, 0.5, 0.5348], ["N", 0.1667, 0.8333, 0.5348], ["N", 0.0, 0.0, 0.5348], ["N", 0.1667, 0.3333, 0.5348], ["N", 0.3333, 0.6667, 0.5348], ["N", 0.3333, 0.1667, 0.5348], ["N", 0.5, 0.5, 0.5348], ["N", 0.6667, 0.8333, 0.5348], ["N", 0.5, 0.0, 0.5348], ["N", 0.6667, 0.3333, 0.5348], ["N", 0.8333, 0.6667, 0.5348], ["N", 0.8333, 0.1667, 0.5348], ["Ga", 0.0, 0.5, 0.4927], ["Ga", 0.1667, 0.8333, 0.4927], ["Ga", 0.0, 0.0, 0.4927], ["Ga", 0.1667, 0.3333, 0.4927], ["Ga", 0.3333, 0.6667, 0.4927], ["Ga", 0.3333, 0.1667, 0.4927], ["Ga", 0.5, 0.5, 0.4927], ["Ga", 0.6667, 0.8333, 0.4927], ["Ga", 0.5, 0.0, 0.4927], ["Ga", 0.6667, 0.3333, 0.4927], ["Ga", 0.8333, 0.6667, 0.4927], ["Ga", 0.8333, 0.1667, 0.4927], ["N", 0.1667, 0.6667, 0.4789], ["N", 0.3333, 1.0, 0.4789], ["N", 0.1667, 0.1667, 0.4789], ["N", 0.3333, 0.5, 0.4789], ["N", 0.5, 0.8333, 0.4789], ["N", 0.5, 0.3333, 0.4789], ["N", 0.6667, 0.6667, 0.4789], ["N", 0.8333, 1.0, 0.4789], ["N", 0.6667, 0.1667, 0.4789], ["N", 0.8333, 0.5, 0.4789], ["N", 0.0, 0.8333, 0.4789], ["N", 1.0, 0.3333, 0.4789], ["Ga", 0.1667, 0.6667, 0.4367], ["Ga", 0.3333, 1.0, 0.4367], ["Ga", 0.1667, 0.1667, 0.4367], ["Ga", 0.3333, 0.5, 0.4367], ["Ga", 0.5, 0.8333, 0.4367], ["Ga", 0.5, 0.3333, 0.4367], ["Ga", 0.6667, 0.6667, 0.4367], ["Ga", 0.8333, 1.0, 0.4367], ["Ga", 0.6667, 0.1667, 0.4367], ["Ga", 0.8333, 0.5, 0.4367], ["Ga", 0.0, 0.8333, 0.4367], ["Ga", 1.0, 0.3333, 0.4367], ["N", 0.0, 0.5, 0.4229], ["N", 0.1667, 0.8333, 0.4229], ["N", 0.0, 0.0, 0.4229], ["N", 0.1667, 0.3333, 0.4229], ["N", 0.3333, 0.6667, 0.4229], ["N", 0.3333, 0.1667, 0.4229], ["N", 0.5, 0.5, 0.4229], ["N", 0.6667, 0.8333, 0.4229], ["N", 0.5, 0.0, 0.4229], ["N", 0.6667, 0.3333, 0.4229], ["N", 0.8333, 0.6667, 0.4229], ["N", 0.8333, 0.1667, 0.4229], ["Ga", 0.0, 0.5, 0.3807], ["Ga", 0.1667, 0.8333, 0.3807], ["Ga", 0.0, 0.0, 0.3807], ["Ga", 0.1667, 0.3333, 0.3807], ["Ga", 0.3333, 0.6667, 0.3807], ["Ga", 0.3333, 0.1667, 0.3807], ["Ga", 0.5, 0.5, 0.3807], ["Ga", 0.6667, 0.8333, 0.3807], ["Ga", 0.5, 0.0, 0.3807], ["Ga", 0.6667, 0.3333, 0.3807], ["Ga", 0.8333, 0.6667, 0.3807], ["Ga", 0.8333, 0.1667, 0.3807], ["N", 0.1667, 0.6667, 0.3669], ["N", 0.3333, 1.0, 0.3669], ["N", 0.1667, 0.1667, 0.3669], ["N", 0.3333, 0.5, 0.3669], ["N", 0.5, 0.8333, 0.3669], ["N", 0.5, 0.3333, 0.3669], ["N", 0.6667, 0.6667, 0.3669], ["N", 0.8333, 1.0, 0.3669], ["N", 0.6667, 0.1667, 0.3669], ["N", 0.8333, 0.5, 0.3669], ["N", 0.0, 0.8333, 0.3669], ["N", 1.0, 0.3333, 0.3669], ["H", 0.3333, 1.0, 0.345], ["H", 0.1667, 0.1667, 0.345], ["H", 0.3333, 0.5, 0.345], ["H", 0.5, 0.8333, 0.345], ["H", 0.6667, 0.6667, 0.345], ["H", 0.6667, 0.1667, 0.345], ["H", 0.8333, 0.5, 0.345], ["H", 0.0, 0.8333, 0.345], ["H", 1.0, 0.3333, 0.345], ["Ga", 0.0012, 0.5023, 0.9982], ["Ga", 0.1638, 0.8322, 0.0047], ["Ga", 0.9953, 0.0002, 0.003], ["Ga", 0.1631, 0.3351, 0.9949], ["Ga", 0.33, 0.6669, 0.0029], ["Ga", 0.3268, 0.1636, 0.0011], ["Ga", 0.4951, 0.4903, 0.997], ["Ga", 0.6635, 0.8309, 0.005], ["Ga", 0.5003, 0.005, 0.0014], ["Ga", 0.6694, 0.3357, 0.0003], ["Ga", 0.8294, 0.6669, 0.0007], ["Ga", 0.8293, 0.1697, 0.9983], ["N", 0.1649, 0.6662, 0.0157], ["N", 0.3328, 0.0012, 0.0147], ["N", 0.1628, 0.1698, 0.0132], ["N", 0.3312, 0.4976, 0.0119], ["N", 0.4973, 0.8358, 0.015], ["N", 0.4972, 0.3271, 0.0139], ["N", 0.6598, 0.6596, 0.0144], ["N", 0.8304, 0.0037, 0.0144], ["N", 0.6663, 0.1691, 0.0143], ["N", 0.8354, 0.5038, 0.0134], ["N", 0.9946, 0.8323, 0.0152], ["N", 0.9987, 0.3335, 0.0121], ["Ga", 0.1659, 0.6654, 0.057], ["Ga", 0.3343, 0.0012, 0.0568], ["Ga", 0.1668, 0.1686, 0.0557], ["Ga", 0.333, 0.4982, 0.0549], ["Ga", 0.499, 0.8338, 0.057], ["Ga", 0.5002, 0.3329, 0.0558], ["Ga", 0.6653, 0.664, 0.0563], ["Ga", 0.8335, 0.002, 0.0566], ["Ga", 0.6675, 0.1676, 0.0561], ["Ga", 0.8344, 0.5005, 0.0557], ["Ga", 0.9984, 0.8325, 0.0571], ["Ga", 0.0007, 0.3335, 0.0547], ["N", 0.0, 0.5, 0.0698], ["N", 0.1667, 0.8333, 0.0698], ["N", 0.0, 0.0, 0.0698], ["N", 0.1667, 0.3333, 0.0698], ["N", 0.3333, 0.6667, 0.0698], ["N", 0.3333, 0.1667, 0.0698], ["N", 0.5, 0.5, 0.0698], ["N", 0.6667, 0.8333, 0.0698], ["N", 0.5, 0.0, 0.0698], ["N", 0.6667, 0.3333, 0.0698], ["N", 0.8333, 0.6667, 0.0698], ["N", 0.8333, 0.1667, 0.0698], ["Ga", 0.0, 0.5, 0.1119], ["Ga", 0.1667, 0.8333, 0.1119], ["Ga", 0.0, 0.0, 0.1119], ["Ga", 0.1667, 0.3333, 0.1119], ["Ga", 0.3333, 0.6667, 0.1119], ["Ga", 0.3333, 0.1667, 0.1119], ["Ga", 0.5, 0.5, 0.1119], ["Ga", 0.6667, 0.8333, 0.1119], ["Ga", 0.5, 0.0, 0.1119], ["Ga", 0.6667, 0.3333, 0.1119], ["Ga", 0.8333, 0.6667, 0.1119], ["Ga", 0.8333, 0.1667, 0.1119], ["N", 0.1667, 0.6667, 0.1257], ["N", 0.3333, 1.0, 0.1257], ["N", 0.1667, 0.1667, 0.1257], ["N", 0.3333, 0.5, 0.1257], ["N", 0.5, 0.8333, 0.1257], ["N", 0.5, 0.3333, 0.1257], ["N", 0.6667, 0.6667, 0.1257], ["N", 0.8333, 1.0, 0.1257], ["N", 0.6667, 0.1667, 0.1257], ["N", 0.8333, 0.5, 0.1257], ["N", 0.0, 0.8333, 0.1257], ["N", 1.0, 0.3333, 0.1257], ["Ga", 0.1667, 0.6667, 0.1679], ["Ga", 0.3333, 1.0, 0.1679], ["Ga", 0.1667, 0.1667, 0.1679], ["Ga", 0.3333, 0.5, 0.1679], ["Ga", 0.5, 0.8333, 0.1679], ["Ga", 0.5, 0.3333, 0.1679], ["Ga", 0.6667, 0.6667, 0.1679], ["Ga", 0.8333, 1.0, 0.1679], ["Ga", 0.6667, 0.1667, 0.1679], ["Ga", 0.8333, 0.5, 0.1679], ["Ga", 0.0, 0.8333, 0.1679], ["Ga", 1.0, 0.3333, 0.1679], ["N", 0.0, 0.5, 0.1817], ["N", 0.1667, 0.8333, 0.1817], ["N", 0.0, 0.0, 0.1817], ["N", 0.1667, 0.3333, 0.1817], ["N", 0.3333, 0.6667, 0.1817], ["N", 0.3333, 0.1667, 0.1817], ["N", 0.5, 0.5, 0.1817], ["N", 0.6667, 0.8333, 0.1817], ["N", 0.5, 0.0, 0.1817], ["N", 0.6667, 0.3333, 0.1817], ["N", 0.8333, 0.6667, 0.1817], ["N", 0.8333, 0.1667, 0.1817], ["Ga", 0.0, 0.5, 0.2239], ["Ga", 0.1667, 0.8333, 0.2239], ["Ga", 0.0, 0.0, 0.2239], ["Ga", 0.1667, 0.3333, 0.2239], ["Ga", 0.3333, 0.6667, 0.2239], ["Ga", 0.3333, 0.1667, 0.2239], ["Ga", 0.5, 0.5, 0.2239], ["Ga", 0.6667, 0.8333, 0.2239], ["Ga", 0.5, 0.0, 0.2239], ["Ga", 0.6667, 0.3333, 0.2239], ["Ga", 0.8333, 0.6667, 0.2239], ["Ga", 0.8333, 0.1667, 0.2239], ["N", 0.1667, 0.6667, 0.2377], ["N", 0.3333, 1.0, 0.2377], ["N", 0.1667, 0.1667, 0.2377], ["N", 0.3333, 0.5, 0.2377], ["N", 0.5, 0.8333, 0.2377], ["N", 0.5, 0.3333, 0.2377], ["N", 0.6667, 0.6667, 0.2377], ["N", 0.8333, 1.0, 0.2377], ["N", 0.6667, 0.1667, 0.2377], ["N", 0.8333, 0.5, 0.2377], ["N", 0.0, 0.8333, 0.2377], ["N", 1.0, 0.3333, 0.2377], ["H", 0.3333, 1.0, 0.2596], ["H", 0.1667, 0.1667, 0.2596], ["H", 0.3333, 0.5, 0.2596], ["H", 0.5, 0.8333, 0.2596], ["H", 0.6667, 0.6667, 0.2596], ["H", 0.6667, 0.1667, 0.2596], ["H", 0.8333, 0.5, 0.2596], ["H", 0.0, 0.8333, 0.2596], ["H", 1.0, 0.3333, 0.2596], ["O", 0.3229, 0.705, 0.7401], ["Al", 0.0028, 0.3464, 0.7635], ["O", 0.7613, 0.111, 0.842], ["N", 0.9416, 0.3471, 0.8911], ["Al", 0.6757, 0.4935, 0.9454], ["O", 0.1848, 0.8703, 0.8631], ["O", 0.2004, 0.0937, 0.693], ["O", 0.3951, 0.5091, 0.7548], ["O", 0.8469, 0.1486, 0.6426], ["O", 0.1663, 0.3317, 0.6415], ["O", 0.6626, 0.4943, 0.9081], ["Al", 0.9003, 0.3883, 0.8098], ["O", 0.8087, 0.1749, 0.9587], ["Al", 0.9189, 0.1233, 0.8247], ["Al", 0.9509, 0.3771, 0.7081], ["O", 0.1611, 0.8379, 0.9648], ["Al", 0.6617, 0.9096, 0.8975], ["Al", 0.3564, 0.8604, 0.6622], ["O", 0.5532, 0.4411, 0.8556], ["O", 0.8785, 0.2474, 0.7367], ["O", 0.1954, 0.0501, 0.7545], ["Al", 0.7684, 0.8563, 0.7851], ["Al", 0.0055, 0.3055, 0.6531], ["Al", 0.1837, 0.0177, 0.6586], ["O", 0.3745, 0.3225, 0.9059], ["O", 0.235, 0.7685, 0.801], ["La", 0.3754, 0.3457, 0.677], ["N", 0.0504, 0.2053, 0.8527], ["La", 0.2875, 0.2745, 0.8531], ["O", 0.972, 0.4502, 0.644], ["O", 0.6551, 0.2548, 0.7381], ["O", 0.0209, 0.2934, 0.6894], ["O", 0.4971, 0.2314, 0.6883], ["N", 0.6831, 0.09, 0.9043], ["Al", 0.1769, 0.6987, 0.9486], ["Al", 0.1348, 0.9682, 0.9483], ["O", 0.5571, 0.9836, 0.7333], ["O", 0.6584, 0.8309, 0.9649], ["O", 0.3248, 0.875, 0.6987], ["La", 0.0971, 0.703, 0.7491], ["O", 0.694, 0.6631, 0.7747], ["Al", 0.284, 0.4112, 0.7834], ["O", 0.5217, 0.211, 0.9225], ["N", 0.8452, 0.6499, 0.6466], ["O", 0.2661, 0.5111, 0.8098], ["O", 0.0966, 0.9275, 0.9132], ["Al", 0.6528, 0.1719, 0.9396], ["O", 0.905, 0.9623, 0.8116], ["O", 0.5009, 0.0183, 0.6442], ["O", 0.6821, 0.3373, 0.6429], ["Al", 0.0935, 0.7889, 0.8943], ["O", 0.5185, 0.8289, 0.6801], ["O", 0.1607, 0.3338, 0.9548], ["Al", 0.5403, 0.3329, 0.8891], ["Al", 0.2696, 0.531, 0.7309], ["O", 0.7379, 0.3578, 0.8636], ["Al", 0.1678, 0.5922, 0.8115], ["N", 0.0248, 0.4921, 0.8399], ["La", 0.345, 0.5166, 0.9224], ["O", 0.4969, 0.0628, 0.7828], ["O", 0.0135, 0.9652, 0.6445], ["O", 0.9784, 0.9661, 0.9625], ["O", 0.6991, 0.3515, 0.9605], ["Al", 0.9222, 0.4884, 0.8731], ["O", 0.7893, 0.0132, 0.7035], ["N", 0.7315, 0.3814, 0.8003], ["O", 0.5259, 0.0078, 0.9606], ["Al", 0.5127, 0.8451, 0.9513], ["O", 0.3406, 0.7093, 0.9628], ["O", 0.3396, 0.5359, 0.6958], ["La", 0.0485, 0.1041, 0.7265], ["Al", 0.3783, 0.9442, 0.8072], ["Al", 0.7118, 0.1218, 0.7222], ["Al", 0.5995, 0.2416, 0.776], ["Al", 0.8595, 0.8119, 0.6603], ["O", 0.7293, 0.8634, 0.6469], ["O", 0.2771, 0.0319, 0.8119], ["O", 0.3203, 0.1664, 0.6414], ["O", 0.8739, 0.8284, 0.6977], ["O", 0.3272, 0.6992, 0.6442], ["O", 0.2034, 0.7409, 0.9127], ["La", 0.7258, 0.6825, 0.8712], ["Al", 0.6811, 0.431, 0.8343], ["O", 0.4397, 0.1791, 0.8678], ["O", 0.4832, 0.5495, 0.6459], ["O", 0.5952, 0.4859, 0.7195], ["O", 0.9256, 0.2476, 0.7967], ["O", 0.0868, 0.4975, 0.7292], ["La", 0.4066, 0.9764, 0.8832], ["Al", 0.5706, 0.5911, 0.7448], ["O", 0.2116, 0.8774, 0.646], ["O", 0.5892, 0.7429, 0.7271], ["O", 0.466, 0.935, 0.8379], ["O", 0.802, 0.8945, 0.9142], ["Al", 0.7715, 0.2104, 0.8737], ["O", 0.5038, 0.7919, 0.9164], ["Al", 0.6201, 0.9237, 0.8337], ["O", 0.8396, 0.5416, 0.7488], ["Al", 0.4109, 0.2708, 0.9392], ["O", 0.9756, 0.7338, 0.7846], ["O", 0.7976, 0.6705, 0.9592], ["O", 0.8388, 0.4406, 0.695], ["Al", 0.8029, 0.587, 0.7844], ["O", 0.2843, 0.1291, 0.9603], ["O", 0.6863, 0.1409, 0.6844], ["Al", 0.718, 0.004, 0.668], ["Al", 0.8084, 0.8338, 0.9481], ["La", 0.0526, 0.8592, 0.8238], ["O", 0.9349, 0.6462, 0.8837], ["La", 0.3979, 0.0782, 0.7267], ["Al", 0.7163, 0.4294, 0.7237], ["O", 0.4595, 0.2687, 0.7682], ["O", 0.7928, 0.6144, 0.8272], ["O", 0.1514, 0.3357, 0.7549], ["O", 0.0322, 0.5011, 0.783], ["Al", 0.4287, 0.6506, 0.6664], ["Al", 0.7642, 0.8577, 0.7196], ["Al", 0.0787, 0.3785, 0.8629], ["La", 0.9637, 0.1925, 0.9231], ["N", 0.4956, 0.4469, 0.9577], ["Al", 0.5822, 0.1843, 0.6636], ["O", 0.2434, 0.4514, 0.8802], ["Al", 0.3002, 0.1502, 0.784], ["Al", 0.8387, 0.4887, 0.6575], ["N", 0.6423, 0.8283, 0.8632], ["Al", 0.4684, 0.8184, 0.7191], ["O", 0.0455, 0.5405, 0.9607], ["O", 0.6386, 0.8797, 0.7991], ["O", 0.2646, 0.2672, 0.8019], ["O", 0.8534, 0.931, 0.7521]]}, "structure_after_r2scan": {"lattice_angstrom": [[9.567, 5.524, 0.0], [-9.567, 5.524, 0.0], [0.0, 0.0, 46.408]], "sites_fractional": [["Ga", 0.0018, 0.4987, 0.6033], ["Ga", 0.1688, 0.8349, 0.6035], ["Ga", 0.0083, 0.9979, 0.6068], ["Ga", 0.1753, 0.3354, 0.6024], ["Ga", 0.331, 0.6682, 0.6033], ["Ga", 0.336, 0.1657, 0.6046], ["Ga", 0.5014, 0.5139, 0.6073], ["Ga", 0.6787, 0.8387, 0.6075], ["Ga", 0.5007, 0.0017, 0.604], ["Ga", 0.668, 0.3346, 0.6028], ["Ga", 0.8372, 0.663, 0.6065], ["Ga", 0.8384, 0.1649, 0.6016], ["N", 0.1647, 0.6663, 0.5899], ["N", 0.338, 0.0024, 0.5892], ["N", 0.1689, 0.1643, 0.5908], ["N", 0.3374, 0.5058, 0.5897], ["N", 0.5077, 0.8359, 0.5925], ["N", 0.5012, 0.3413, 0.5926], ["N", 0.6715, 0.6709, 0.5924], ["N", 0.8414, 0.9986, 0.5908], ["N", 0.6694, 0.1665, 0.5906], ["N", 0.8354, 0.4983, 0.59], ["N", 0.001, 0.8315, 0.5906], ["N", 0.0045, 0.3339, 0.5897], ["Ga", 0.1661, 0.6668, 0.5482], ["Ga", 0.3338, 0.0004, 0.5481], ["Ga", 0.166, 0.165, 0.5489], ["Ga", 0.3346, 0.501, 0.5483], ["Ga", 0.5022, 0.834, 0.5495], ["Ga", 0.4994, 0.3351, 0.5495], ["Ga", 0.6673, 0.6674, 0.5499], ["Ga", 0.8346, 0.9983, 0.5489], ["Ga", 0.6665, 0.1664, 0.5484], ["Ga", 0.834, 0.5008, 0.5484], ["Ga", 0.9997, 0.833, 0.5491], ["Ga", 0.0009, 0.334, 0.5481], ["N", 0.0, 0.5, 0.5348], ["N", 0.1667, 0.8333, 0.5348], ["N", 0.0, 0.0, 0.5348], ["N", 0.1667, 0.3333, 0.5348], ["N", 0.3333, 0.6667, 0.5348], ["N", 0.3333, 0.1667, 0.5348], ["N", 0.5, 0.5, 0.5348], ["N", 0.6667, 0.8333, 0.5348], ["N", 0.5, 0.0, 0.5348], ["N", 0.6667, 0.3333, 0.5348], ["N", 0.8333, 0.6667, 0.5348], ["N", 0.8333, 0.1667, 0.5348], ["Ga", 0.0, 0.5, 0.4927], ["Ga", 0.1667, 0.8333, 0.4927], ["Ga", 0.0, 0.0, 0.4927], ["Ga", 0.1667, 0.3333, 0.4927], ["Ga", 0.3333, 0.6667, 0.4927], ["Ga", 0.3333, 0.1667, 0.4927], ["Ga", 0.5, 0.5, 0.4927], ["Ga", 0.6667, 0.8333, 0.4927], ["Ga", 0.5, 0.0, 0.4927], ["Ga", 0.6667, 0.3333, 0.4927], ["Ga", 0.8333, 0.6667, 0.4927], ["Ga", 0.8333, 0.1667, 0.4927], ["N", 0.1667, 0.6667, 0.4789], ["N", 0.3333, 1.0, 0.4789], ["N", 0.1667, 0.1667, 0.4789], ["N", 0.3333, 0.5, 0.4789], ["N", 0.5, 0.8333, 0.4789], ["N", 0.5, 0.3333, 0.4789], ["N", 0.6667, 0.6667, 0.4789], ["N", 0.8333, 1.0, 0.4789], ["N", 0.6667, 0.1667, 0.4789], ["N", 0.8333, 0.5, 0.4789], ["N", 0.0, 0.8333, 0.4789], ["N", 1.0, 0.3333, 0.4789], ["Ga", 0.1667, 0.6667, 0.4367], ["Ga", 0.3333, 1.0, 0.4367], ["Ga", 0.1667, 0.1667, 0.4367], ["Ga", 0.3333, 0.5, 0.4367], ["Ga", 0.5, 0.8333, 0.4367], ["Ga", 0.5, 0.3333, 0.4367], ["Ga", 0.6667, 0.6667, 0.4367], ["Ga", 0.8333, 1.0, 0.4367], ["Ga", 0.6667, 0.1667, 0.4367], ["Ga", 0.8333, 0.5, 0.4367], ["Ga", 0.0, 0.8333, 0.4367], ["Ga", 1.0, 0.3333, 0.4367], ["N", 0.0, 0.5, 0.4229], ["N", 0.1667, 0.8333, 0.4229], ["N", 0.0, 0.0, 0.4229], ["N", 0.1667, 0.3333, 0.4229], ["N", 0.3333, 0.6667, 0.4229], ["N", 0.3333, 0.1667, 0.4229], ["N", 0.5, 0.5, 0.4229], ["N", 0.6667, 0.8333, 0.4229], ["N", 0.5, 0.0, 0.4229], ["N", 0.6667, 0.3333, 0.4229], ["N", 0.8333, 0.6667, 0.4229], ["N", 0.8333, 0.1667, 0.4229], ["Ga", 0.0, 0.5, 0.3807], ["Ga", 0.1667, 0.8333, 0.3807], ["Ga", 0.0, 0.0, 0.3807], ["Ga", 0.1667, 0.3333, 0.3807], ["Ga", 0.3333, 0.6667, 0.3807], ["Ga", 0.3333, 0.1667, 0.3807], ["Ga", 0.5, 0.5, 0.3807], ["Ga", 0.6667, 0.8333, 0.3807], ["Ga", 0.5, 0.0, 0.3807], ["Ga", 0.6667, 0.3333, 0.3807], ["Ga", 0.8333, 0.6667, 0.3807], ["Ga", 0.8333, 0.1667, 0.3807], ["N", 0.1667, 0.6667, 0.3669], ["N", 0.3333, 1.0, 0.3669], ["N", 0.1667, 0.1667, 0.3669], ["N", 0.3333, 0.5, 0.3669], ["N", 0.5, 0.8333, 0.3669], ["N", 0.5, 0.3333, 0.3669], ["N", 0.6667, 0.6667, 0.3669], ["N", 0.8333, 1.0, 0.3669], ["N", 0.6667, 0.1667, 0.3669], ["N", 0.8333, 0.5, 0.3669], ["N", 0.0, 0.8333, 0.3669], ["N", 1.0, 0.3333, 0.3669], ["H", 0.3333, 1.0, 0.345], ["H", 0.1667, 0.1667, 0.345], ["H", 0.3333, 0.5, 0.345], ["H", 0.5, 0.8333, 0.345], ["H", 0.6667, 0.6667, 0.345], ["H", 0.6667, 0.1667, 0.345], ["H", 0.8333, 0.5, 0.345], ["H", 0.0, 0.8333, 0.345], ["H", 1.0, 0.3333, 0.345], ["Ga", 0.9997, 0.501, 0.9979], ["Ga", 0.1632, 0.8311, 0.0042], ["Ga", 0.9944, 0.9992, 0.0023], ["Ga", 0.1621, 0.3339, 0.9947], ["Ga", 0.3291, 0.6656, 0.0024], ["Ga", 0.3261, 0.1625, 0.0008], ["Ga", 0.4946, 0.4884, 0.9967], ["Ga", 0.6629, 0.8296, 0.0044], ["Ga", 0.4999, 0.0035, 0.0011], ["Ga", 0.6686, 0.3343, 1.0], ["Ga", 0.829, 0.6654, 0.0003], ["Ga", 0.8286, 0.169, 0.9979], ["N", 0.1644, 0.6653, 0.0155], ["N", 0.3323, 1.0, 0.0145], ["N", 0.1619, 0.1683, 0.013], ["N", 0.3307, 0.4968, 0.0118], ["N", 0.4969, 0.8345, 0.0148], ["N", 0.4966, 0.3254, 0.014], ["N", 0.6598, 0.6591, 0.0142], ["N", 0.8299, 0.0026, 0.014], ["N", 0.6656, 0.1678, 0.0142], ["N", 0.8344, 0.5027, 0.0134], ["N", 0.9943, 0.8315, 0.0149], ["N", 0.998, 0.3328, 0.012], ["Ga", 0.1657, 0.6653, 0.0568], ["Ga", 0.3342, 0.0011, 0.0565], ["Ga", 0.1664, 0.1684, 0.0555], ["Ga", 0.3329, 0.4981, 0.0547], ["Ga", 0.499, 0.8336, 0.0567], ["Ga", 0.5001, 0.3326, 0.0557], ["Ga", 0.6653, 0.664, 0.056], ["Ga", 0.8335, 0.002, 0.0562], ["Ga", 0.6673, 0.1675, 0.0559], ["Ga", 0.8343, 0.5005, 0.0555], ["Ga", 0.9983, 0.8325, 0.0567], ["Ga", 0.0005, 0.3335, 0.0544], ["N", 0.0, 0.5, 0.0698], ["N", 0.1667, 0.8333, 0.0698], ["N", 0.0, 0.0, 0.0698], ["N", 0.1667, 0.3333, 0.0698], ["N", 0.3333, 0.6667, 0.0698], ["N", 0.3333, 0.1667, 0.0698], ["N", 0.5, 0.5, 0.0698], ["N", 0.6667, 0.8333, 0.0698], ["N", 0.5, 0.0, 0.0698], ["N", 0.6667, 0.3333, 0.0698], ["N", 0.8333, 0.6667, 0.0698], ["N", 0.8333, 0.1667, 0.0698], ["Ga", 0.0, 0.5, 0.1119], ["Ga", 0.1667, 0.8333, 0.1119], ["Ga", 0.0, 0.0, 0.1119], ["Ga", 0.1667, 0.3333, 0.1119], ["Ga", 0.3333, 0.6667, 0.1119], ["Ga", 0.3333, 0.1667, 0.1119], ["Ga", 0.5, 0.5, 0.1119], ["Ga", 0.6667, 0.8333, 0.1119], ["Ga", 0.5, 0.0, 0.1119], ["Ga", 0.6667, 0.3333, 0.1119], ["Ga", 0.8333, 0.6667, 0.1119], ["Ga", 0.8333, 0.1667, 0.1119], ["N", 0.1667, 0.6667, 0.1257], ["N", 0.3333, 1.0, 0.1257], ["N", 0.1667, 0.1667, 0.1257], ["N", 0.3333, 0.5, 0.1257], ["N", 0.5, 0.8333, 0.1257], ["N", 0.5, 0.3333, 0.1257], ["N", 0.6667, 0.6667, 0.1257], ["N", 0.8333, 1.0, 0.1257], ["N", 0.6667, 0.1667, 0.1257], ["N", 0.8333, 0.5, 0.1257], ["N", 0.0, 0.8333, 0.1257], ["N", 1.0, 0.3333, 0.1257], ["Ga", 0.1667, 0.6667, 0.1679], ["Ga", 0.3333, 1.0, 0.1679], ["Ga", 0.1667, 0.1667, 0.1679], ["Ga", 0.3333, 0.5, 0.1679], ["Ga", 0.5, 0.8333, 0.1679], ["Ga", 0.5, 0.3333, 0.1679], ["Ga", 0.6667, 0.6667, 0.1679], ["Ga", 0.8333, 1.0, 0.1679], ["Ga", 0.6667, 0.1667, 0.1679], ["Ga", 0.8333, 0.5, 0.1679], ["Ga", 0.0, 0.8333, 0.1679], ["Ga", 1.0, 0.3333, 0.1679], ["N", 0.0, 0.5, 0.1817], ["N", 0.1667, 0.8333, 0.1817], ["N", 0.0, 0.0, 0.1817], ["N", 0.1667, 0.3333, 0.1817], ["N", 0.3333, 0.6667, 0.1817], ["N", 0.3333, 0.1667, 0.1817], ["N", 0.5, 0.5, 0.1817], ["N", 0.6667, 0.8333, 0.1817], ["N", 0.5, 0.0, 0.1817], ["N", 0.6667, 0.3333, 0.1817], ["N", 0.8333, 0.6667, 0.1817], ["N", 0.8333, 0.1667, 0.1817], ["Ga", 0.0, 0.5, 0.2239], ["Ga", 0.1667, 0.8333, 0.2239], ["Ga", 0.0, 0.0, 0.2239], ["Ga", 0.1667, 0.3333, 0.2239], ["Ga", 0.3333, 0.6667, 0.2239], ["Ga", 0.3333, 0.1667, 0.2239], ["Ga", 0.5, 0.5, 0.2239], ["Ga", 0.6667, 0.8333, 0.2239], ["Ga", 0.5, 0.0, 0.2239], ["Ga", 0.6667, 0.3333, 0.2239], ["Ga", 0.8333, 0.6667, 0.2239], ["Ga", 0.8333, 0.1667, 0.2239], ["N", 0.1667, 0.6667, 0.2377], ["N", 0.3333, 1.0, 0.2377], ["N", 0.1667, 0.1667, 0.2377], ["N", 0.3333, 0.5, 0.2377], ["N", 0.5, 0.8333, 0.2377], ["N", 0.5, 0.3333, 0.2377], ["N", 0.6667, 0.6667, 0.2377], ["N", 0.8333, 1.0, 0.2377], ["N", 0.6667, 0.1667, 0.2377], ["N", 0.8333, 0.5, 0.2377], ["N", 0.0, 0.8333, 0.2377], ["N", 1.0, 0.3333, 0.2377], ["H", 0.3333, 1.0, 0.2596], ["H", 0.1667, 0.1667, 0.2596], ["H", 0.3333, 0.5, 0.2596], ["H", 0.5, 0.8333, 0.2596], ["H", 0.6667, 0.6667, 0.2596], ["H", 0.6667, 0.1667, 0.2596], ["H", 0.8333, 0.5, 0.2596], ["H", 0.0, 0.8333, 0.2596], ["H", 1.0, 0.3333, 0.2596], ["O", 0.3055, 0.699, 0.7374], ["Al", 0.9944, 0.3457, 0.7634], ["O", 0.755, 0.1082, 0.8414], ["N", 0.9368, 0.3421, 0.8908], ["Al", 0.6749, 0.4905, 0.945], ["O", 0.1782, 0.8627, 0.8622], ["O", 0.2038, 0.1156, 0.6942], ["O", 0.391, 0.5165, 0.7552], ["O", 0.8687, 0.1624, 0.641], ["O", 0.1774, 0.3483, 0.6413], ["O", 0.6566, 0.4898, 0.9079], ["Al", 0.8931, 0.3812, 0.8105], ["O", 0.8072, 0.1725, 0.9584], ["Al", 0.9132, 0.1195, 0.8248], ["Al", 0.9348, 0.3644, 0.7082], ["O", 0.1599, 0.836, 0.9643], ["Al", 0.6593, 0.9042, 0.8968], ["Al", 0.3452, 0.8518, 0.6617], ["O", 0.5444, 0.4306, 0.8556], ["O", 0.8716, 0.2348, 0.7369], ["O", 0.1929, 0.0583, 0.7563], ["Al", 0.7625, 0.8503, 0.7852], ["Al", 0.0184, 0.3224, 0.653], ["Al", 0.2012, 0.0019, 0.6641], ["O", 0.3702, 0.3136, 0.9059], ["O", 0.2176, 0.7728, 0.8013], ["La", 0.386, 0.3441, 0.6778], ["N", 0.0465, 0.2021, 0.8523], ["La", 0.2797, 0.2549, 0.8537], ["O", 0.9732, 0.4567, 0.6437], ["O", 0.6495, 0.2415, 0.7388], ["O", 0.0099, 0.288, 0.6888], ["O", 0.5161, 0.2372, 0.6913], ["N", 0.6798, 0.0833, 0.9042], ["Al", 0.1746, 0.6962, 0.9481], ["Al", 0.1333, 0.9659, 0.9478], ["O", 0.5421, 0.972, 0.7303], ["O", 0.6564, 0.8275, 0.9643], ["O", 0.2823, 0.9221, 0.6895], ["La", 0.0698, 0.6903, 0.7475], ["O", 0.683, 0.6554, 0.7749], ["Al", 0.2834, 0.4236, 0.7846], ["O", 0.5222, 0.2082, 0.9229], ["N", 0.8378, 0.6458, 0.6467], ["O", 0.2634, 0.5274, 0.809], ["O", 0.0996, 0.9279, 0.9126], ["Al", 0.6519, 0.1669, 0.9392], ["O", 0.8981, 0.957, 0.8118], ["O", 0.4994, 0.012, 0.6447], ["O", 0.6802, 0.3313, 0.643], ["Al", 0.0888, 0.7852, 0.8937], ["O", 0.4507, 0.7932, 0.6836], ["O", 0.1593, 0.332, 0.9548], ["Al", 0.5397, 0.3262, 0.8889], ["Al", 0.253, 0.5193, 0.7314], ["O", 0.7305, 0.3518, 0.8647], ["Al", 0.1562, 0.5961, 0.8117], ["N", 0.0177, 0.4883, 0.8403], ["La", 0.3458, 0.5117, 0.9216], ["O", 0.4793, 0.0545, 0.7816], ["O", 0.0249, 0.962, 0.6467], ["O", 0.9758, 0.9615, 0.9619], ["O", 0.6998, 0.3505, 0.9605], ["Al", 0.9166, 0.4841, 0.8736], ["O", 0.7875, 0.0051, 0.704], ["N", 0.7232, 0.3702, 0.801], ["O", 0.5245, 0.004, 0.9605], ["Al", 0.5104, 0.8417, 0.9506], ["O", 0.3382, 0.7069, 0.9624], ["O", 0.3155, 0.5093, 0.6963], ["La", 0.0486, 0.1103, 0.7277], ["Al", 0.3662, 0.945, 0.808], ["Al", 0.7029, 0.1116, 0.7222], ["Al", 0.5937, 0.2342, 0.7764], ["Al", 0.8665, 0.8122, 0.6612], ["O", 0.7378, 0.8755, 0.6483], ["O", 0.2741, 0.043, 0.8137], ["O", 0.3316, 0.1545, 0.6438], ["O", 0.8809, 0.8244, 0.6986], ["O", 0.3101, 0.686, 0.6421], ["O", 0.1997, 0.7382, 0.9122], ["La", 0.715, 0.6759, 0.8697], ["Al", 0.6732, 0.4207, 0.8347], ["O", 0.4392, 0.1695, 0.8684], ["O", 0.4763, 0.5507, 0.6462], ["O", 0.5809, 0.4768, 0.7187], ["O", 0.9221, 0.2445, 0.7966], ["O", 0.0684, 0.4868, 0.7295], ["La", 0.4013, 0.9642, 0.8833], ["Al", 0.5633, 0.5819, 0.745], ["O", 0.2056, 0.8622, 0.6416], ["O", 0.591, 0.736, 0.726], ["O", 0.4593, 0.9308, 0.837], ["O", 0.7952, 0.8817, 0.9132], ["Al", 0.7658, 0.2044, 0.8737], ["O", 0.5004, 0.7882, 0.9158], ["Al", 0.6133, 0.9195, 0.8327], ["O", 0.8167, 0.5259, 0.7486], ["Al", 0.4099, 0.2661, 0.9391], ["O", 0.9583, 0.7271, 0.7831], ["O", 0.7963, 0.6673, 0.9591], ["O", 0.8297, 0.4356, 0.695], ["Al", 0.7883, 0.5754, 0.7847], ["O", 0.282, 0.1257, 0.9603], ["O", 0.6992, 0.1434, 0.6836], ["Al", 0.7639, 0.0348, 0.6675], ["Al", 0.806, 0.8292, 0.9474], ["La", 0.0458, 0.8545, 0.8226], ["O", 0.9292, 0.6419, 0.8842], ["La", 0.3875, 0.0742, 0.7283], ["Al", 0.6954, 0.4106, 0.7226], ["O", 0.4614, 0.2728, 0.768], ["O", 0.7829, 0.604, 0.8265], ["O", 0.1493, 0.3436, 0.7557], ["O", 0.02, 0.4986, 0.7833], ["Al", 0.3916, 0.626, 0.6667], ["Al", 0.7685, 0.8513, 0.7199], ["Al", 0.0755, 0.3748, 0.8626], ["La", 0.9645, 0.1942, 0.9221], ["N", 0.4948, 0.4424, 0.9578], ["Al", 0.5815, 0.1773, 0.6643], ["O", 0.2382, 0.446, 0.8806], ["Al", 0.3016, 0.1608, 0.785], ["Al", 0.8341, 0.4861, 0.6578], ["N", 0.6371, 0.8252, 0.8622], ["Al", 0.4694, 0.7993, 0.7217], ["O", 0.041, 0.5401, 0.9604], ["O", 0.6329, 0.8774, 0.7979], ["O", 0.274, 0.2834, 0.8028], ["O", 0.8506, 0.9239, 0.7525]]}, "definitions": "The barrier for holes is the channel's valence edge less the insulator's, and that for electrons is the insulator's conduction edge less the channel's. By our own rule, the glass's valence edge passes over one filled level for every 20 anions, which in oxides usually puts it 0.2 to 0.7 eV under the highest, and with nitrogen can put it further. Its conduction edge passes over up to as many empty levels that are spread over fewer than ten atoms.", "run_times": ["r²SCAN and HSE06 on the channel's crystal (4 atoms): 11 s on 16 vCPUs (Intel Xeon).", "melt, quench and vibrations of the glass with PET-MAD, 6 runs (119 atoms): 2,115 to 2,986 s each on 4 vCPUs (AMD EPYC).", "r²SCAN relaxation of the glass in the DFT code, 6 runs (119 atoms): 198 to 490 s each on 16 vCPUs (AMD EPYC, Intel Xeon).", "levels of the glass in the DFT code, once with HSE06 and twice with dielectric-dependent PBE0, 6 runs (119 atoms): 225 to 954 s each on 16 vCPUs (AMD EPYC, Intel Xeon).", "melt and quench of the insulator on the channel with PET-MAD, 10 runs (298 atoms): 746 to 1,863 s each on 16 vCPUs (AMD EPYC, Intel Xeon).", "r²SCAN relaxation of the stack in the DFT code, 10 runs (388 atoms): 363 to 1,277 s each on 16 vCPUs (AMD EPYC, Intel Xeon)."]}